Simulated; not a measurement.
{"formula": "Rb2ScSi4O10F", "space_group": "I4/m", "property": "band gap under pressure", "method": {"name": "r²SCAN, from cells of slightly less and more volume with the shape and atoms relaxed, at 0 K", "program": "dft", "known_error": "In our tests of r²SCAN on nine mostly stiff crystals without moments, the gap's dE/d ln V was on average 1.0 eV from the measured one and its dE/dP 7 meV per GPa, though a soft crystal's error per GPa can be many times that."}, "notes": ["The remaining notes are on the crystal's structure and ground state.", "The gap in r²SCAN is typically 20 to 30% too narrow, by our tests."], "values": {"gap_slope_with_pressure_meV_per_GPa": 47.1, "gap_slope_with_log_volume_eV": -3.76, "least_direct_gap_slope_with_log_volume_eV": -4.05, "hydrostatic_bulk_modulus_GPa": 79.9}, "structure": {"cell": {"a": 11.3, "c": 8.328}, "sites": [["Rb", "8h", 0.1866, 0.191, 0], ["Sc", "4e", 0, 0, 0.2572], ["Si", "16i", 0.009, 0.6863, 0.3097], ["O", "8h", 0.1794, 0.4582, 0], ["O", "16i", 0.0006, 0.8164, 0.2415], ["O", "16i", 0.1156, 0.3849, 0.284], ["F", "2a", 0, 0, 0], ["F", "2b", 0, 0, 0.5]], "relaxed_in": "r²SCAN", "starting_structure": "a measured one from the Crystallography Open Database"}, "ground_state": {"method": "r²SCAN", "program": "dft", "energy_above_hull_meV_per_atom": 0, "band_gap_eV": 5.48, "magnetic_order": "none"}, "notes_on_the_results": {"notes": ["With 2% less and more volume (steps of 0.02 in ln V), and the shape and atoms relaxed, the pressure changes by +1.66 and −1.53 GPa, which is a bulk modulus of 79.9 GPa. Each 1% of volume changes a by 0.26% and c by 0.49%.", "The r²SCAN gap changes by +76 meV when squeezed and by −74 meV when stretched, so dE/d ln V is −3.76 eV and dE/dP is 47.1 meV per GPa.", "The least direct gap changes by +81 meV when squeezed and by −81 meV when stretched, so its dE/d ln V is −4.05 eV and its dE/dP is 50.7 meV per GPa."]}, "run_times": {"this_property": ["r²SCAN relaxation in a fixed cell, 5 runs (36 atoms, 96 k-points): from 18 s (3 steps) to 36 s (6 steps) on 16 vCPUs (AMD EPYC), summing to 2.1 min.", "r²SCAN single point with band energies, 3 runs (36 atoms, 3×3×3 k-mesh): from 8 s (bands at 9 k-points) to 11 s (bands at 32 k-points) on 16 vCPUs (AMD EPYC), summing to 27 s.", "Together these used 41 vCPU-minutes."]}}